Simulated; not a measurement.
{"material": "amorphous Sb₅₄Ge₁₃Te₃₃", "family": "selector and phase-change alloys", "design": {"base": "Sb", "second": "Ge", "second_percent": 13, "third": "Te", "third_percent": 33, "fourth": null, "fourth_percent": 0}, "nominal_atomic_percent": {"Ge": 13.0, "Sb": 54.0, "Te": 33.0}, "method": "One cell of this glass, which learned potentials quenched from the melt and DFT then relaxed. One cell's values scatter about the glass's. The melts were cooled under a load, which was chosen to bring six trial glasses near their measured densities. So fast a quench leaves more disorder than a real glass has, and the composition may really crystallise or unmix. VASP then calculated the cells in r²SCAN+rVV10 at one k-point, without spin. A cell counts as relaxed if no force is over 0.15 eV/Å. A learned potential proposes how the ions follow a strain or a field, and directions in which it slides are pinned. That can leave one cell's modulus a fifth too high. The moduli are Voigt's averages, an upper bound. Neighbours are counted within 0.4 Å of the sum of their covalent radii but not across four-membered rings, and their means are over the atoms. The mean bond length averages each kind of bond's median. The formation energy is from the elements' crystals and molecules, whose runs had their own cutoff and k-meshes, with no correction. The electrons' responses are plain r²SCAN's. The spectrum is of independent electrons on a finer mesh, with the empty bands raised by HSE06's shift. Tauc's line is fitted where α is 100,000 to 400,000 per cm. The index is at 1550 nm, from that spectrum alone. The index leaves out the defects' absorption, below the Tauc gap or under 0.25 eV in r²SCAN. A nearly gapless cell's index can be a fifth from the others'.", "check_against_measurements": {"summary": "Against measurements on chalcogenide films and glasses, this method's mean error, and its root-mean-square error in a change, were: density 3% low and 4% (32 cases, and 1 with no value); Young's modulus 14% low and 20% (32 cases); index 7% high and 11% (18 cases); dielectric constant κ 4% high and 24% (8 cases, and 2 with no value); Tauc gap 22% low and 29% (27 cases). Over amorphous materials of all sorts, they were 1% high and 2% for 50 bond lengths, and 1% high and 13% for 53 coordination numbers. Between like materials the Tauc gap did no better than predicting no change. There were too few cases to judge dielectric constant κ. No formation energy or thermal conductivity was compared.", "properties": {"density": {"bar": "met", "least_change_taken_as_resolved": "10%"}, "Young's modulus": {"bar": "missed, with an error in a change of 20%, against a bar of 13% and 44% for predicting no change", "least_change_taken_as_resolved": "22%"}, "refractive index": {"bar": "missed, with an error in a change of 11%, against a bar of 3.5% and 22% for predicting no change", "least_change_taken_as_resolved": "13%"}, "mean bond length": {"bar": "missed, with an error in a change of 2.7% among films, against a bar of 2% and 22% for predicting no change", "least_change_taken_as_resolved": "4%"}, "mean coordination number": {"bar": "missed, with an error in a change of 13% (15% among films), against a bar of 10% and 69% for predicting no change", "least_change_taken_as_resolved": "17%"}}, "failed": {"Tauc gap, between like materials": "an error in a change of 29%, against a bar of 9% and 24% for predicting no change"}}, "atoms_in_the_cell": {"Ge": 13, "Sb": 54, "Te": 33}, "density_g_per_cm3": 5.937, "youngs_modulus_gpa": 30.554, "mean_coordination": 2.88, "mean_bond_length_angstrom": 2.823, "formation_energy_ev_per_atom": 0.059, "bulk_modulus_gpa": 22.398, "shear_modulus_gpa": 12.004, "failures": [], "structure_from_the_learned_potential": {"cubic_cell_side_angstrom": 14.685, "positions_angstrom": {"Ge": [[9.468, 13.7, 6.69], [8.218, 0.277, 14.192], [4.451, 12.489, 4.849], [5.377, 3.63, 0.302], [7.657, 13.365, 2.955], [11.203, 12.836, 3.613], [13.067, 4.584, 4.915], [11.348, 4.353, 3.15], [4.81, 6.468, 6.057], [1.952, 4.585, 13.625], [0.104, 13.04, 13.218], [4.016, 5.64, 14.485], [7.402, 8.567, 8.172]], "Sb": [[12.397, 4.115, 14.191], [8.884, 2.218, 1.206], [2.588, 12.836, 14.302], [7.372, 1.65, 10.255], [1.054, 4.437, 4.531], [13.604, 7.637, 1.755], [13.638, 10.204, 4.823], [11.322, 8.336, 9.657], [7.722, 1.295, 3.767], [7.464, 10.929, 11.748], [9.918, 6.693, 6.155], [1.648, 10.742, 1.402], [2.279, 0.936, 1.412], [5.643, 14.209, 14.133], [7.808, 4.744, 0.462], [2.17, 1.922, 13.389], [3.963, 2.057, 6.317], [13.833, 8.653, 13.707], [9.181, 4.265, 4.762], [11.402, 2.493, 10.544], [5.835, 7.06, 13.01], [4.685, 5.104, 3.78], [11.959, 11.622, 10.268], [2.376, 6.751, 7.168], [5.047, 2.053, 12.883], [7.437, 6.109, 9.252], [11.013, 6.374, 1.442], [7.257, 4.161, 11.647], [13.699, 11.52, 0.386], [0.109, 4.978, 0.803], [9.595, 8.253, 3.186], [12.155, 2.759, 6.636], [13.802, 2.493, 12.279], [1.998, 8.446, 13.576], [9.719, 9.741, 7.622], [10.361, 8.938, 13.88], [4.051, 0.877, 8.97], [13.779, 7.497, 8.205], [1.393, 3.113, 7.14], [1.831, 7.883, 10.775], [0.069, 13.982, 8.054], [4.592, 6.98, 10.378], [11.749, 2.18, 1.655], [3.076, 10.835, 12.222], [14.435, 1.143, 5.82], [0.833, 12.185, 3.78], [1.118, 5.121, 11.153], [0.186, 2.63, 2.453], [10.278, 5.652, 8.822], [5.94, 12.258, 7.056], [7.446, 5.871, 3.111], [2.85, 9.597, 7.558], [12.738, 7.118, 5.537], [1.242, 7.319, 4.571]], "Te": [[8.769, 8.203, 11.647], [8.158, 9.213, 0.938], [9.377, 13.087, 0.956], [10.001, 4.682, 11.948], [3.905, 4.176, 10.514], [5.54, 13.269, 11.509], [6.26, 8.641, 5.837], [5.327, 9.801, 13.778], [3.026, 10.222, 4.774], [13.158, 4.228, 8.884], [11.772, 10.056, 2.44], [9.432, 0.372, 11.834], [1.339, 1.212, 9.765], [5.718, 9.891, 9.746], [13.106, 6.503, 12.012], [4.794, 1.973, 2.273], [5.362, 12.246, 2.409], [0.067, 10.161, 7.716], [6.291, 4.601, 7.184], [10.868, 11.69, 12.932], [6.937, 0.182, 6.837], [10.428, 0.702, 4.609], [9.047, 11.958, 9.307], [12.866, 0.123, 13.356], [13.619, 13.779, 2.232], [2.769, 14.573, 4.863], [9.221, 2.513, 8.307], [8.619, 11.779, 4.825], [3.493, 12.843, 8.405], [0.206, 11.731, 11.017], [12.314, 12.36, 6.092], [12.183, 14.437, 9.142], [3.523, 6.984, 2.004]]}}, "structure_relaxed_by_dft": {"cubic_cell_side_angstrom": 14.859, "positions_angstrom": {"Ge": [[9.472, 14.529, 7.164], [8.246, 0.235, 14.347], [4.359, 12.622, 4.807], [5.48, 3.652, 0.189], [7.618, 13.455, 2.944], [11.101, 12.884, 3.844], [13.221, 4.649, 4.986], [11.45, 4.533, 3.208], [4.92, 6.471, 6.101], [2.068, 4.674, 13.698], [0.207, 13.136, 13.523], [4.149, 5.708, 14.577], [7.476, 8.701, 8.251]], "Sb": [[12.609, 4.265, 14.388], [9.072, 2.187, 1.164], [2.646, 12.836, 14.72], [7.475, 1.641, 10.375], [1.043, 4.347, 4.63], [13.776, 7.813, 1.868], [13.759, 10.331, 5.021], [11.493, 8.432, 9.616], [7.848, 1.265, 3.672], [7.619, 11.154, 11.749], [10.181, 6.874, 6.172], [1.312, 10.86, 1.547], [2.328, 1.01, 1.265], [5.645, 14.417, 14.268], [7.921, 4.737, 0.509], [2.336, 1.993, 13.414], [3.859, 2.028, 6.407], [14.116, 8.895, 13.981], [9.232, 4.445, 4.799], [11.551, 2.599, 10.826], [6.031, 7.105, 13.133], [4.742, 5.084, 3.807], [12.186, 11.765, 10.436], [2.517, 6.806, 7.25], [5.168, 2.054, 12.931], [7.644, 6.108, 9.148], [11.181, 6.54, 1.443], [7.419, 4.314, 11.59], [13.578, 11.808, 0.475], [0.209, 5.178, 0.723], [9.665, 8.329, 3.187], [12.192, 2.842, 6.673], [13.994, 2.674, 12.437], [2.111, 8.484, 13.907], [9.794, 9.898, 7.618], [10.529, 8.977, 13.87], [4.091, 0.752, 9.02], [13.992, 7.549, 8.29], [1.283, 3.002, 7.316], [1.988, 8.031, 11.064], [14.816, 14.098, 8.256], [4.687, 7.03, 10.53], [11.98, 2.35, 1.712], [3.273, 10.905, 12.606], [14.403, 1.064, 6.013], [0.671, 12.395, 3.906], [1.167, 5.295, 11.257], [0.278, 2.832, 2.306], [10.504, 5.764, 8.77], [6.044, 12.344, 6.872], [7.455, 5.979, 3.085], [2.938, 9.662, 7.478], [13.079, 7.238, 5.538], [1.355, 7.213, 4.658]], "Te": [[8.901, 8.431, 11.659], [8.391, 9.332, 0.843], [9.217, 13.065, 0.874], [10.107, 4.658, 12.3], [3.822, 4.26, 10.376], [5.421, 13.368, 11.675], [6.352, 8.659, 5.885], [5.539, 9.827, 14.014], [3.01, 10.312, 4.673], [13.373, 4.074, 8.979], [11.9, 10.14, 2.703], [9.461, 0.274, 12.018], [1.348, 1.204, 9.851], [5.782, 9.981, 9.844], [13.396, 6.879, 12.188], [4.814, 2.009, 2.183], [5.268, 12.451, 2.345], [0.168, 10.222, 7.929], [6.447, 4.532, 7.16], [11.02, 11.844, 13.049], [6.809, 0.177, 6.764], [10.458, 0.674, 4.699], [9.179, 12.108, 9.378], [13.575, 0.393, 13.987], [13.531, 13.919, 2.49], [2.711, 14.739, 4.873], [9.367, 2.249, 8.324], [8.485, 11.847, 4.805], [3.528, 12.944, 8.387], [0.221, 11.89, 11.257], [12.271, 12.369, 6.291], [12.356, 14.541, 9.574], [3.566, 6.936, 1.995]]}}, "run_times": ["melt and quench on a learned NEP in LAMMPS, and an anneal on PET-MAD-S 1.6, 6 runs (100 atoms): 1,108 to 1,373 s each on 4 vCPUs (AMD EPYC).", "r²SCAN+rVV10 relaxation in VASP, 6 runs (100 atoms): 585 to 1,771 s each on 16 vCPUs (AMD EPYC, Intel Xeon).", "r²SCAN response to a field in VASP, with no result, 3 runs: 101 to 12,417 s each on 16 vCPUs (AMD EPYC).", "r²SCAN+rVV10 elastic constants in VASP, 6 runs (100 atoms): 897 to 1,426 s each on 16 vCPUs (AMD EPYC, Intel Xeon).", "HSE06 levels in VASP, 4 runs (100 atoms): 139 to 210 s each on 16 vCPUs (AMD EPYC, Intel Xeon).", "r²SCAN optical spectrum in VASP, 4 runs (100 atoms): 481 to 560 s each on 16 vCPUs (AMD EPYC).", "r²SCAN response to a field in VASP (100 atoms): 4,461 s on 16 vCPUs (Intel Xeon).", "r²SCAN+rVV10 force constants in VASP (100 atoms): 758 s on 16 vCPUs (AMD EPYC)."]}